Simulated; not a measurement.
{"material": "amorphous SiO₂/largely crystalline HfO₂ with an oxide layer of 75% Ge and 25% Mg", "family": "dipole layers between amorphous silica and largely crystalline hafnia", "design": {"dopant": "Mg", "codopant": "Ge", "share": 75}, "added_cations_1e14_per_cm2": {"Ge": 5.44, "Mg": 1.81}, "method": "Learned potentials made this structure. NEP89 quenched the two films, and PET-MAD relaxed them, and then, with every mass set to 25 u, melted the middle of the stack at 5000 K, held it at 3200 K for 4.5 ps, cooled it to 1400 K in 9 ps and then to 100 K, and relaxed it. r²SCAN at 500 eV (PAW, Γ point, dipole correction) then relaxed it for up to 12 steps, towards 0.12 eV/Å. Atoms tagged 0 stayed where the potentials put them, and those tagged 2 moved as one body. The undoped stacks' and crystalline oxides' values were calculated beforehand in the DFT code, with the same PAW files. A threshold shift is the vacuum step of a blank, which is the same stack with a layer of HfO₂, less this stack's.", "check_against_measurements": "This method missed its check: for six elements, differences between mean shifts were 0.32 V off, where 0.25 was allowed and predicting no change gives 0.44. That supports a large change's direction, and not its size. The other quantities are unchecked. No measured shift was compared for Ge.", "limits": "There is no silicon channel, gate metal or fixed charge, and the layer was put at the interface by hand. The potentials have no explicit long-range electrostatics. PET-MAD's energies favour large dipoles more than r²SCAN's do, so it probably exaggerates differences between layers. The slab's free faces can set its gap. The melt's height is fixed by an assumed volume for each oxide, which the added thickness mostly repeats.", "note": "This is one small glass. Its step scatters from glass to glass by 0.6 to 1.2 V, depending on the layer, so only the mean of many is a prediction. A state's shares are as the DFT code divides it among the atoms, and another division would give other shares.", "zero_of_the_shifts": "The blank only adds HfO₂ to HfO₂, which should shift nothing, yet its vacuum step lies 0.26 ± 0.05 V from that of the stack with no layer, for an unknown cause. So the zero of these shifts is unsure by about that much, and those from the blank were mostly more negative than the measured ones. This layer's mean shift is negative from the blank and positive from the stack with no layer, so the calculation doesn't show which way it moves a threshold.", "threshold_shift_of_all_cells_V": {"mean": -0.193, "standard_error": 0.07, "cells": 127, "mean_from_the_stack_with_no_layer": 0.063}, "r2SCAN": {"vacuum_step_hafnia_less_silica_eV": -0.115, "slab_gap_eV": 3.31, "highest_filled_state_shares": {"O": 0.96, "Si": 0.0, "Hf": 0.04, "Ge": 0.0, "Mg": 0.0}, "lowest_empty_state_shares": {"O": 0.55, "Si": 0.03, "Hf": 0.24, "Ge": 0.11, "Mg": 0.07}, "threshold_shift_V": -1.175, "largest_force_left_eV_per_angstrom": 0.289, "dopants": {"Ge": {"effective_coordination_number": 4.32, "oxygen_bond_angstrom": 1.784, "share_of_its_oxygens_on_Si": 0.2, "share_of_its_oxygens_on_Hf": 0.8}, "Mg": {"effective_coordination_number": 4.22, "oxygen_bond_angstrom": 2.053, "share_of_its_oxygens_on_Si": 0.12, "share_of_its_oxygens_on_Hf": 0.88}}, "Si_O_Si_bridges": 45, "oxygens_on_one_Si": 6, "O_O_bonds": 0}, "structure_from_the_learned_potentials": {"cell_angstrom": [10.5, 10.5, 29.0], "elements": "O Si O Si O O O Si Si Si Si O O O O O O O Si O O O O O O O O Si Si O O O Si Si Si Si O O O O O Si O Si Si O O Si O O O Si Si Si O O Si O O O O O O O O O O Si Si O O Si O O O Hf Hf O O O O Hf Hf O O Hf O O O Hf Hf O Hf O O O O O O Hf Hf Hf O Hf Hf O O O O O O O O O Hf Hf Hf O O O O Hf Hf O O O Hf O O Hf O Hf Hf O Hf O O O O Hf O O O O Ge Mg Ge O Ge Ge O O O O O O O Ge O Ge O O O O Mg O", "tags": "0001110010001000011100110010001011000011000011100001111111001111101111101221112211222212211111211122221112111111111222212222221111212121221222221111111111111111111111", "positions_angstrom": [[5.39, 8.342, 5.906], [2.246, 3.444, 5.99], [2.34, 6.485, 7.974], [3.632, 8.955, 10.933], [9.125, 5.348, 10.687], [6.719, 9.48, 13.122], [1.194, 2.421, 5.272], [0.856, 8.887, 6.488], [7.82, 4.65, 10.09], [4.861, 2.137, 6.604], [2.404, 6.354, 6.345], [0.125, 1.775, 7.598], [9.663, 9.097, 10.306], [1.341, 10.381, 6.051], [5.27, 7.155, 8.222], [6.27, 3.005, 6.616], [5.158, 4.375, 8.465], [1.145, 4.816, 11.411], [1.908, 0.794, 11.096], [5.485, 6.594, 12.895], [3.773, 2.955, 5.698], [7.704, 4.504, 8.5], [10.187, 7.832, 12.573], [3.479, 6.02, 11.439], [3.962, 6.274, 5.976], [1.108, 8.76, 8.086], [2.534, 8.146, 10.081], [6.443, 4.4, 7.469], [5.823, 9.786, 6.52], [7.312, 9.922, 5.931], [7.508, 10.415, 10.596], [1.628, 7.661, 5.75], [6.566, 5.547, 12.368], [6.497, 2.779, 11.668], [0.986, 2.712, 8.578], [5.941, 8.342, 9.077], [6.418, 5.698, 6.477], [5.719, 9.681, 8.148], [3.349, 0.06, 10.853], [1.035, 10.022, 11.658], [4.353, 1.982, 8.156], [0.433, 1.247, 6.094], [5.031, 0.62, 6.046], [8.786, 10.09, 6.484], [10.141, 9.274, 11.829], [5.132, 8.602, 10.439], [3.593, 8.424, 12.487], [1.553, 7.498, 8.988], [9.752, 8.802, 6.221], [9.444, 0.815, 5.632], [1.853, 4.984, 5.655], [2.75, 4.588, 11.409], [0.127, 5.166, 10.22], [3.89, 6.845, 12.786], [9.166, 10.403, 12.652], [3.17, 3.762, 10.07], [7.506, 0.034, 12.225], [5.32, 2.546, 10.579], [0.121, 3.906, 9.225], [8.699, 10.322, 8.099], [7.532, 8.175, 9.246], [6.638, 5.572, 10.738], [6.169, 3.995, 12.712], [0.404, 6.623, 9.622], [1.445, 1.643, 9.786], [2.088, 3.343, 7.589], [3.112, 3.932, 12.833], [8.363, 9.557, 9.487], [4.488, 3.148, 9.309], [7.789, 3.176, 10.773], [6.902, 1.496, 12.561], [5.295, 6.881, 6.62], [10.334, 9.459, 16.11], [7.788, 0.62, 23.724], [7.46, 9.37, 21.91], [6.398, 5.501, 16.258], [6.59, 8.891, 15.057], [4.676, 2.438, 18.082], [10.229, 0.625, 23.673], [4.932, 9.376, 21.714], [5.164, 10.145, 15.751], [10.405, 2.458, 19.371], [1.098, 4.12, 22.199], [2.538, 4.119, 23.725], [4.979, 7.625, 23.672], [8.934, 5.87, 23.299], [0.895, 4.102, 20.062], [7.788, 4.12, 23.728], [2.211, 2.37, 21.911], [6.522, 2.464, 19.26], [10.416, 9.409, 19.609], [6.904, 1.548, 17.379], [9.93, 4.071, 15.907], [3.168, 0.718, 16.985], [2.538, 0.619, 23.725], [7.973, 4.376, 15.755], [1.425, 9.425, 18.248], [0.726, 0.707, 20.12], [7.46, 2.371, 21.912], [3.683, 5.869, 23.3], [3.684, 9.368, 23.299], [6.348, 4.122, 22.2], [8.901, 8.306, 18.779], [10.498, 5.754, 19.361], [9.62, 7.77, 16.616], [2.21, 9.37, 21.911], [1.334, 2.286, 17.681], [7.711, 9.687, 16.56], [8.576, 5.711, 19.497], [10.091, 4.2, 17.825], [0.513, 6.786, 17.673], [5.918, 4.235, 20.127], [7.816, 6.897, 17.044], [8.471, 2.603, 19.37], [5.007, 0.244, 17.8], [1.097, 0.62, 22.2], [8.934, 2.371, 23.301], [10.229, 4.125, 23.669], [10.183, 2.377, 21.715], [0.984, 7.623, 20.036], [7.789, 7.62, 23.724], [1.098, 7.62, 22.197], [8.934, 9.37, 23.3], [2.538, 7.619, 23.723], [10.182, 9.379, 21.713], [10.182, 5.879, 21.714], [2.713, 7.809, 18.427], [9.428, 1.69, 15.843], [6.015, 0.654, 19.73], [1.053, 0.37, 16.878], [2.21, 5.869, 21.91], [3.135, 2.884, 16.891], [6.348, 7.62, 22.199], [4.217, 9.08, 18.45], [6.347, 0.62, 22.198], [6.274, 7.34, 19.996], [7.461, 5.869, 21.913], [10.229, 7.625, 23.67], [3.55, 6.196, 19.302], [3.683, 2.369, 23.301], [4.933, 2.376, 21.716], [4.978, 4.124, 23.672], [4.979, 0.622, 23.671], [4.932, 5.879, 21.715], [5.16, 5.826, 19.804], [10.34, 1.028, 14.152], [8.402, 0.747, 16.964], [3.017, 7.24, 16.588], [7.581, 6.945, 18.823], [3.087, 5.768, 15.707], [1.525, 0.414, 14.914], [8.501, 8.07, 14.738], [6.071, 5.75, 18.189], [0.468, 3.034, 14.265], [3.35, 2.318, 14.918], [5.8, 7.143, 15.371], [4.463, 4.689, 16.144], [2.132, 2.819, 13.748], [10.106, 6.084, 15.048], [9.23, 6.882, 13.726], [7.994, 5.864, 13.061], [3.053, 6.364, 14.06], [9.702, 0.522, 18.187], [1.917, 4.493, 16.064], [3.461, 0.302, 15.042], [1.839, 1.706, 12.415]]}, "structure_after_r2SCAN": {"cell_angstrom": [10.5, 10.5, 29.0], "elements": "O Si O Si O O O Si Si Si Si O O O O O O O Si O O O O O O O O Si Si O O O Si Si Si Si O O O O O Si O Si Si O O Si O O O Si Si Si O O Si O O O O O O O O O O Si Si O O Si O O O Hf Hf O O O O Hf Hf O O Hf O O O Hf Hf O Hf O O O O O O Hf Hf Hf O Hf Hf O O O O O O O O O Hf Hf Hf O O O O Hf Hf O O O Hf O O Hf O Hf Hf O Hf O O O O Hf O O O O Ge Mg Ge O Ge Ge O O O O O O O Ge O Ge O O O O Mg O", "tags": "0001110010001000011100110010001011000011000011100001111111001111101111101221112211222212211111211122221112111111111222212222221111212121221222221111111111111111111111", "positions_angstrom": [[5.39, 8.342, 5.906], [2.246, 3.444, 5.99], [2.34, 6.485, 7.974], [3.637, 8.963, 10.896], [9.136, 5.367, 10.682], [6.738, 9.575, 13.196], [1.194, 2.421, 5.272], [0.856, 8.887, 6.488], [7.833, 4.673, 10.087], [4.861, 2.137, 6.604], [2.404, 6.354, 6.345], [0.125, 1.775, 7.598], [9.717, 9.221, 10.283], [1.341, 10.381, 6.051], [5.27, 7.155, 8.222], [6.27, 3.005, 6.616], [5.158, 4.375, 8.465], [1.127, 4.77, 11.429], [2.011, 0.872, 11.076], [5.44, 6.617, 12.837], [3.773, 2.955, 5.698], [7.704, 4.504, 8.5], [10.234, 7.953, 12.504], [3.391, 6.052, 11.46], [3.962, 6.274, 5.976], [1.108, 8.76, 8.086], [2.522, 8.161, 10.068], [6.443, 4.4, 7.469], [5.823, 9.786, 6.52], [7.312, 9.922, 5.931], [7.494, 10.425, 10.616], [1.628, 7.661, 5.75], [6.577, 5.633, 12.339], [6.517, 2.835, 11.668], [0.986, 2.712, 8.578], [5.941, 8.342, 9.077], [6.418, 5.698, 6.477], [5.719, 9.681, 8.148], [3.374, 0.05, 10.731], [1.041, 10.22, 11.731], [4.353, 1.982, 8.156], [0.433, 1.247, 6.094], [5.031, 0.62, 6.046], [8.786, 10.09, 6.484], [10.176, 9.404, 11.813], [5.138, 8.577, 10.435], [3.58, 8.478, 12.446], [1.553, 7.498, 8.988], [9.752, 8.802, 6.221], [9.444, 0.815, 5.632], [1.853, 4.984, 5.655], [2.738, 4.573, 11.498], [0.143, 5.156, 10.236], [3.856, 6.898, 12.768], [9.16, 10.484, 12.638], [3.198, 3.784, 10.122], [7.512, 0.094, 12.239], [5.351, 2.565, 10.577], [0.121, 3.906, 9.225], [8.699, 10.322, 8.099], [7.538, 8.203, 9.26], [6.649, 5.607, 10.705], [6.24, 4.067, 12.702], [0.417, 6.614, 9.628], [1.466, 1.665, 9.765], [2.088, 3.343, 7.589], [3.102, 4.043, 12.961], [8.367, 9.589, 9.502], [4.484, 3.159, 9.326], [7.812, 3.2, 10.766], [6.893, 1.549, 12.566], [5.295, 6.881, 6.62], [10.556, 9.978, 15.666], [7.864, 0.974, 23.637], [7.536, 9.724, 21.823], [6.49, 5.82, 16.216], [6.736, 9.035, 15.13], [4.782, 2.7, 18.151], [10.305, 0.979, 23.586], [5.007, 9.73, 21.627], [5.382, 10.322, 15.924], [10.534, 2.822, 19.284], [1.173, 4.474, 22.112], [2.613, 4.472, 23.638], [5.054, 7.978, 23.585], [9.01, 6.224, 23.212], [0.978, 4.46, 19.984], [7.864, 4.474, 23.641], [2.286, 2.724, 21.824], [6.634, 2.781, 19.302], [10.496, 9.767, 19.552], [6.947, 1.791, 17.416], [10.083, 4.315, 15.811], [3.284, 0.974, 16.995], [2.614, 0.973, 23.638], [8.097, 4.751, 15.788], [1.378, 9.653, 18.029], [0.861, 1.033, 20.007], [7.536, 2.725, 21.825], [3.758, 6.223, 23.213], [3.759, 9.722, 23.212], [6.423, 4.475, 22.113], [8.9, 8.818, 18.7], [10.534, 6.074, 19.172], [9.639, 8.458, 16.574], [2.286, 9.724, 21.824], [1.446, 2.586, 17.601], [8.05, 10.07, 16.37], [8.632, 6.174, 19.345], [10.202, 4.492, 17.784], [0.332, 7.168, 17.49], [6.04, 4.595, 20.035], [7.744, 7.529, 16.911], [8.585, 2.883, 19.25], [5.094, 0.553, 17.922], [1.172, 0.974, 22.113], [9.01, 2.724, 23.214], [10.305, 4.479, 23.582], [10.259, 2.731, 21.628], [1.068, 7.964, 19.906], [7.864, 7.974, 23.638], [1.174, 7.974, 22.11], [9.009, 9.724, 23.213], [2.614, 7.972, 23.636], [10.258, 9.733, 21.626], [10.257, 6.233, 21.627], [2.793, 8.132, 18.436], [9.439, 2.093, 15.777], [6.146, 0.948, 19.77], [1.233, 0.721, 16.813], [2.286, 6.222, 21.824], [3.302, 3.225, 16.894], [6.423, 7.974, 22.112], [4.223, 9.418, 18.569], [6.423, 0.973, 22.112], [6.335, 7.736, 19.925], [7.536, 6.223, 21.826], [10.305, 7.979, 23.583], [3.649, 6.493, 19.214], [3.759, 2.723, 23.214], [5.008, 2.73, 21.63], [5.054, 4.478, 23.585], [5.054, 0.975, 23.584], [5.007, 6.232, 21.628], [5.267, 6.184, 19.736], [10.346, 1.009, 14.275], [8.492, 1.169, 16.938], [3.064, 7.541, 16.602], [7.618, 7.411, 18.71], [3.15, 6.044, 15.75], [1.811, 1.004, 14.75], [8.674, 8.195, 14.711], [6.19, 6.147, 18.13], [0.594, 3.217, 14.256], [3.662, 2.636, 15.0], [5.788, 7.356, 15.228], [4.563, 4.999, 16.216], [2.241, 2.733, 13.842], [10.33, 6.048, 14.727], [9.333, 6.96, 13.664], [7.969, 6.096, 13.009], [3.048, 6.549, 14.096], [9.859, 0.838, 18.052], [2.017, 4.778, 16.203], [3.79, 0.634, 15.104], [2.246, 1.857, 12.282]]}, "run_times": ["melt and quench of 2 cells with the learned potential PET-MAD, 64 runs (166 atoms): 1,960 to 6,501 s each on 4 vCPUs (AMD EPYC, Intel Xeon).", "r²SCAN relaxation, 128 runs (166 atoms): 92 to 930 s each on 16 vCPUs (AMD EPYC, Intel Xeon).", "HSE06 single point, 4 runs (166 atoms): 463 to 975 s each on 16 vCPUs (AMD EPYC, Intel Xeon)."]}